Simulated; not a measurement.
{"property": "adsorption energy", "adsorbate": "HCl", "adsorbate_name": "hydrogen chloride", "adsorbate_formula": "HCl", "surface": "a free monolayer of h-BN", "series": ["Adsorption of the hydrides of Si, P, S and Cl on a free monolayer of h-BN, changing the element", "Adsorption of the hydrogen halides on a free monolayer of h-BN, changing the halogen", "Adsorption of chlorinating gases on a free monolayer of h-BN, changing the gas", "Adsorption of HCl on layered materials, changing the material"], "definition": "The energy of the slab with one adsorbate, less those of the relaxed clean slab and the free adsorbate, so that a negative one means binding. It has no zero-point, thermal or spin–orbit term.", "method": "Plane-wave PAW DFT, with a dipole correction and Gaussian smearing of 0.01 eV, extrapolated to none. r²SCAN+rVV10 relaxed the slabs at a cutoff of 570 eV with the Γ point. rev-vdW-DF2, RPBE-D3, HSE06-D3 and ωB97M-V are self-consistent single points on those structures, at 510 eV (570 for ωB97M-V). D3 is the dftd3 library's, with zero damping for RPBE and Becke–Johnson damping for HSE06. The free adsorbate is in a box, at Γ. The DFT code's cutoffs are the middle of a smooth edge, and its single points have its search for lower electronic states. The slab's runs have no spin, and that with the adsorbate was tested for a magnetic state.", "slab": "The sheet has the bulk crystal's lattice, and one atom is held so that it can't drift. Its cell has 25 B and 25 N, and one adsorbate on one side, which is 0.74 per nm².", "search": "The learned potential PET-MAD with D3 proposed poses from 80 starts and 24 further moves. DFT took a few steps in 8 trials, and went on to relax 4. The search was for the whole molecule, and didn't look for its reactions, whose products may lie much lower. Starts were put in contact, so a barrier may lie between the gas and a structure here.", "known_errors": "Against 9 measured energies of hydrocarbons, N₂ and CO on graphite or graphene, r²SCAN+rVV10 passed our check. It missed them by 0.01 eV on average (3% of their mean), and changes between like cases by 0.02 eV (7%). The other methods' errors in the energies were 6% in rev-vdW-DF2 and 6% in RPBE-D3. None of those adsorbates had Cl, so this case counts as unchecked. In 76 adsorptions of molecules on silicon and, less often, its oxide and nitride, mostly weak ones, the mean differences from our values corrected to CCSD(T) were 8% (0.05 eV) for r²SCAN+rVV10, 10% for rev-vdW-DF2, 12% for ωB97M-V, 15% for RPBE-D3 and 17% for HSE06-D3. In 70 random cases, two searches that were at least as thorough as this one differed by over 0.05 eV in five (by up to 1.2 eV, or about 50%), and in a sixth only one of them found a minimum with the molecule whole. So a lower structure is missed in a few per cent or more. In 25 cases, 1.3 to 2 times the area moved the energy by 0.02 eV on average (1%), and 0.19 at most. In 27 cases on nine crystalline faces, a slab half as thick again moved it by 0.01 eV on average (1%) and 0.08 at most, but on rutile TiO₂(110) the thickness moved it by up to 0.3 eV (12%).", "adsorption_energy_eV": {"r²SCAN+rVV10": -0.19, "rev-vdW-DF2": -0.18, "RPBE-D3": -0.21, "HSE06-D3": -0.2, "ωB97M-V": -0.17}, "agreement": "The 5 functionals agree on the sign. They span 0.04 eV, or 21% of r²SCAN+rVV10's value.", "in_r²SCAN+rVV10": {"geometry": {"about": "A bond here is a distance within 0.4 Å of the sum of two covalent radii, or 0.3 Å with H.", "binding": "No atom of it is within bonding distance of the surface. It donates 1 hydrogen bond.", "hydrogen_bonds_ang": [{"adsorbate Cl–H···N": 2.1}], "height_of_its_lowest_Cl_over_the_outermost_B_and_N_ang": 3.42, "its_most_changed_bonds_free_and_adsorbed_ang": {"Cl–H": [[1.278, 1.293]]}, "largest_move_in_the_slab_but_for_H_ang": {"N": 0.03}, "shortest_distance_to_its_periodic_images_ang": 12.5}, "parts_of_the_energy_eV": {"straining_the_slab": 0.01, "straining_the_adsorbate": 0.01, "joining_the_two_in_those_shapes": -0.21}, "rVV10's_term_within_the_whole_eV": -0.08, "bader_charges_e": {"net_on_the_adsorbate's_atoms": -0.04, "at_its_closest_bonds_before_and_after": {"adsorbate H": [0.29, 0.31], "surface N (which had bonds to 3 B)": [-2.31, -2.3]}}, "dipole_of_the_free_adsorbate_debye": 1.12, "shift_of_the_vacuum_level_on_adsorption_eV": 0.41, "vibrations": {"about": "Harmonic and unscaled. The slab is fixed. Modes against the surface are rough, and those under 100 cm⁻¹ aren't listed.", "free_per_cm": [2974], "adsorbed_per_cm": [2741, 373, 370], "change_of_zero_point_energy_on_adsorption_eV": 0.04}, "other_relaxed_structures": [{"binding": "No atom of it is within bonding distance of the surface, and it has no ordinary hydrogen bond.", "energy_from_the_same_zero_eV": -0.13}], "structure": {"about": "In Å, from the slab's nearest atom, with z along the outward normal.", "cell_ang": [[12.503, 0.0, 0.0], [-6.251, 10.828, 0.0], [0.0, 0.0, 17.0]], "adsorbate": ["Cl 0.07 -0.03 3.39", "H 0.03 -0.02 2.10"], "nearest_atoms_of_the_slab": ["N 0.00 0.00 0.00", "B 1.26 0.73 -0.03", "B 0.00 -1.45 -0.04", "B -1.26 0.73 -0.03", "N 2.50 0.00 -0.04", "N 1.25 -2.17 -0.04", "N 1.25 2.17 -0.03", "N -1.25 -2.17 -0.04", "N -2.50 0.00 -0.03", "N -1.25 2.17 -0.03", "B 2.50 -1.44 -0.03", "B -2.50 -1.44 -0.03", "B 0.00 2.89 -0.03"]}}, "orbital_levels_from_the_vacuum_eV": {"about": "A thin slab's edges differ from a thick crystal's, and may be those of either face. An empty level within 1.2 eV of the vacuum is left out.", "r²SCAN+rVV10": {"clean_slab_over_the_whole_zone": {"highest_filled": -6.03}, "free_adsorbate": {"highest_filled": -8.34}, "clean_slab_on_the_mesh": {"highest_filled": -6.44}, "with_the_adsorbate_on_the_mesh": {"highest_filled": -6.83, "shares_of_those_on_the_adsorbate": [0.0]}}, "HSE06": {"clean_slab_over_the_whole_zone": {"highest_filled": -6.57}, "free_adsorbate": {"highest_filled": -9.09}, "clean_slab_on_the_mesh": {"highest_filled": -7.0}, "with_the_adsorbate_on_the_mesh": {"highest_filled": -7.4, "lowest_empty": -1.25, "shares_of_those_on_the_adsorbate": [0.0, 0.09]}}}, "runs_below": "They are those on the slab with its adsorbate, and any that ran out of memory. The references' had like inputs, and are left out with their warnings. The first steps were stopped after six on purpose, which the DFT code can call a failure.", "run_times": ["search for poses with the learned potential PET-MAD-S 1.6.0 and D3 (52 atoms): 360 s on 16 vCPUs (AMD EPYC).", "r²SCAN+rVV10 first steps from several poses in the DFT code, 2 runs (52 atoms): 91 to 127 s each on 8 vCPUs (AMD EPYC).", "r²SCAN+rVV10 relaxation, 4 runs (52 atoms): 42 to 161 s each on 8 vCPUs (AMD EPYC).", "r²SCAN+rVV10 forces at displaced structures, for vibrations, in the DFT code (52 atoms): 120 s on 8 vCPUs (AMD EPYC).", "r²SCAN+rVV10 single point, 2 runs (52 atoms): 33 to 105 s each on 8 vCPUs (AMD EPYC).", "rev-vdW-DF2 and RPBE single points (52 atoms): 16 s on 8 vCPUs (AMD EPYC).", "HSE06 single point (52 atoms): 13 s on one H200.", "ωB97M-V single point (52 atoms): 13 s on one H200."]}